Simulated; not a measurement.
{"formula": "NH5VSe2O7", "space_group": "P2_1/m", "property": "refractive index and optical absorption", "method": {"name": "r²SCAN+U by independent particles, moved to HSE06's gap, without excitons, local fields, phonons or spin–orbit coupling", "program": "dft", "known_error": "We have no test on magnets, and in our tests on 54 other crystals with direct gaps over 1.2 eV, it missed the refractive index measured below the gap by 3% on average."}, "notes": ["In a magnet one shift for all transitions is crude, and those within an ion's own shell, which colour many such crystals, are missing.", "The onsets share the error of HSE06's gap. In our tests on seven magnetic oxides of Ti or V, HSE06's gap was 0.9 to 2.2 eV wider than the measured one.", "Coordinates of k are in the reciprocal axes of the conventional cell.", "The remaining notes are on the crystal's structure and ground state.", "r²SCAN+U can choose the wrong magnetic order, or give one to a crystal that really has none.", "A U can give moments to a compound with one d electron that really has none, as it does the metal SrVO₃, and VO₂, whose ions really pair."], "values": {"refractive_index_at_long_wavelengths": 1.85, "electronic_permittivity": 3.42, "refractive_index_at_589_nm": 1.88, "refractive_index_at_589_nm_by_polarisation": {"at 45° from c": 1.8, "along b": 1.9, "at 37° from a": 1.94}, "birefringence_at_long_wavelengths": 0.122, "birefringence_at_589_nm": 0.133, "abbe_number": 37, "onset_of_direct_absorption_at_1_per_μm_eV": 5.06, "onset_above_band_gap_eV": 1.51, "onset_of_direct_absorption_at_10_per_μm_eV": 5.72, "direct_absorption_at_589_nm_per_μm": 0, "efficiency_of_an_ideal_solar_cell_0.5_μm_thick_by_direct_absorption_percent": 0.1}, "structure": {"cell": {"a": 4.008, "b": 10.526, "c": 7.909, "beta": 97.97}, "sites": [["N", "2e", 0.3563, 0.25, 0.9838], ["H", "2a", 0, 0, 0], ["H", "2e", 0.1894, 0.25, 0.8735], ["H", "2e", 0.2274, 0.25, 0.0869], ["H", "4f", 0.5049, 0.17, 0.9824], ["V", "2e", 0.9255, 0.25, 0.4553], ["Se", "4f", 0.207, 0.508, 0.3085], ["O", "2e", 0.5222, 0.25, 0.4635], ["O", "4f", 0.0414, 0.6244, 0.7285], ["O", "4f", 0.0728, 0.1174, 0.6319], ["O", "4f", 0.2094, 0.5517, 0.1006]], "relaxed_in": "r²SCAN+U (U = 1 eV on V)", "starting_structure": "a measured one from the Crystallography Open Database"}, "ground_state": {"method": "r²SCAN+U", "program": "dft", "energy_above_hull_meV_per_atom": 60, "magnetic_order": "antiferromagnetic"}, "notes_on_the_results": {"notes": ["Every transition is moved up by 1.60 eV, which makes the least direct gap 3.70 eV, as in HSE06. The band gap in HSE06 is 3.55 eV, and without phonons nothing is absorbed between the two.", "The transition across r²SCAN+U's least direct gap, at the zone-boundary point k = (0, 0.5, 0.5), is forbidden or nearly so: its Kane energy 2|p|²/m is under 0.01 eV. The first transition at that point whose mean Kane energy is 1 eV or more lies 3.03 eV higher.", "Direct absorption that is under 1 per μm, but can still matter in a thick piece, begins at the least direct gap of 3.70 eV.", "Some polarisation reaches 1 per μm at 4.96 eV, and at 5.13 eV all of them do, a spread of 0.17 eV. The first polarisation lies along b and the last at 43° from a, 90° apart.", "Up to 11 eV, the mean ε₂, smoothed, has a peak of 5.3 at 8.4 eV.", "The mean indices, the absorption, its onsets and the efficiency are from n and k averaged over the three principal polarisations, whose permittivities are the eigenvalues of the complex tensor. The electronic permittivity is the mean of those eigenvalues in the static limit, and so needn't be the mean index squared."]}, "run_times": {"this_property": ["HSE06 single point with band energies (32 atoms, 20 k-points, bands at 6 k-points, spin-polarised): 2.0 min on 16 vCPUs (AMD EPYC).", "r²SCAN+U single point with independent-particle optics, 2 runs (32 atoms, 120 k-points, spin-polarised): 2.1 min (1 k-point for the optics, 53 empty bands) and 21 min (90 empty bands) on 16 vCPUs (AMD EPYC).", "Together these used 6.8 vCPU-hours."]}}